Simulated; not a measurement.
{"formula": "Hf3Ti4Bi2", "space_group": "C2/m", "property": "relaxed structure and formation energy", "method": {"name": "r²SCAN", "program": "dft", "known_error": "On compounds other than oxides and halides in our tests, it missed measured formation enthalpies by 0.06 eV per atom and volumes by 1.6% on average. Its competing phases and elements may have used any of our builds. Put on one zero, their energies agreed within 0.13 meV per atom in nine of ten, but about one magnetic run in fifty ended in another state."}, "notes": ["A learned potential took the relaxation's first steps, and DFT finished it. No distortion of lower symmetry was looked for, except any that an order of spins or orbitals brings, so the crystal may be unstable against one.", "The values with spin–orbit coupling rest on a further run, with no atom moved and the spins started along c. All the others leave it out. In our tests on four compounds of Pb, formation energies lay 0.12 eV per atom below measured enthalpies on average without the coupling, and 0.03 below with it.", "The hull is built from a list of measured and predicted phases of these elements, in the same method. Most of those were relaxed by a learned potential and then loosely by DFT, which in a few left the potential's cell as it was.", "In our tests the cohesive energies of 22 transition metals missed by 0.4 eV per atom on average, and a compound carries its elements' errors in proportion.", "Without spin–orbit coupling, which lowers free atoms of Tl, Pb, Bi and Po, the cohesive energy is too high.", "The states at the Fermi level are averaged over about 0.1 eV.", "A label such as Hf1 counts that element's sites, in the structure's order.", "The formation energy is relative to hcp Hf, ω-Ti (lower in r²SCAN than its usual form) and rhombohedral Bi.", "Our list of phases has no other structure of this formula, so none was compared.", "r²SCAN can give a metal moments that are too large, or that the real one lacks, and can choose the wrong order."], "values": {"formation_energy_eV_per_atom": -0.077, "energy_above_hull_meV_per_atom": 88, "cohesive_energy_eV_per_atom": 4.79, "band_gap_eV": 0.0, "states_at_fermi_level_per_eV_per_atom": 0.68, "unenhanced_sommerfeld_coefficient_mJ_per_K2_per_mol_of_atoms": 1.59, "density_g_per_cm3": 10.26, "volume_Å3_per_atom": 20.59, "magnetic_order": "antiferromagnetic", "kind_of_order_is_decided_in_this_method": true, "net_moment_μB_per_formula_unit": 0.0, "formation_energy_with_spin_orbit_eV_per_atom": -0.053, "band_gap_with_spin_orbit_eV": 0.0, "states_at_fermi_level_with_spin_orbit_per_eV_per_atom": 0.69, "dimensions_of_bonding": 3, "is_polar": false, "nearest_neighbours_Å": {"Ti–Ti": 2.92, "Hf–Ti": 2.93, "Ti–Bi": 3.0}, "neighbours": {"Hf1": "8 Ti (4 at 2.97, 2 at 3.20 and 2 at 3.32 Å), 4 Bi at 3.05 Å and 2 Hf at 3.75 Å", "Hf2": "6 Ti (4 at 2.93 to 3.04 and 2 at 3.48 to 3.49 Å), 5 Hf (1 at 2.98, 2 at 3.13 and 2 at 3.75 Å) and 3 Bi (2 at 3.06 and 1 at 3.26 Å)", "Ti1": "6 Hf at 2.93 to 3.49 Å, 2 Ti at 2.94 Å and 3 Bi (2 at 3.02 and 1 at 3.19 Å)", "Ti2": "4 Ti (2 at 2.92 and 2 at 2.94 Å), 4 Hf (2 at 2.97, 1 at 3.32 and 1 at 3.48 Å) and 4 Bi (2 at 3.00, 1 at 3.25 and 1 at 3.40 Å)", "Bi": "7 Ti at 3.00 to 3.40 Å and 5 Hf (2 at 3.05, 2 at 3.06 and 1 at 3.26 Å)"}, "shortest_distances_of_other_pairs_Å": {"Bi–Bi": 3.75}, "lowest_mixture_of_other_formulas": [{"formula": "Ti2Bi", "space_group": "I4/mmm", "share_of_atoms": 0.667, "formation_energy_eV_per_atom": -0.248, "structure_is_from": "the Materials Project"}, {"formula": "Hf", "share_of_atoms": 0.333}], "energy_above_that_mixture_meV_per_atom": 88}, "structure": {"cell": {"a": 10.504, "b": 3.75, "c": 9.973, "beta": 109.37}, "sites": [["Hf", "2a", 0, 0, 0], ["Hf", "4i", 0.35, 0, 0.4583], ["Ti", "4i", 0.0017, 0, 0.68], ["Ti", "4i", 0.3343, 0, 0.1042], ["Bi", "4i", 0.3226, 0, 0.7742]], "relaxed_in": "r²SCAN", "before_relaxation": {"source": "a calculated one from the Alexandria database", "space_group": "C2/m", "cell": {"a": 10.361, "b": 3.873, "c": 9.782, "beta": 109.26}, "sites": [["Hf", "2a", 0, 0, 0], ["Hf", "4i", 0.35, 0, 0.4568], ["Ti", "4i", 0.0058, 0, 0.6818], ["Ti", "4i", 0.3308, 0, 0.1034], ["Bi", "4i", 0.3258, 0, 0.776]]}}, "run_times": {"relaxation_and_ground_state": ["The learned potential PET-MAD, first guess at the structure, which DFT may not use (9 atoms): 17 s on 4 vCPUs (AMD EPYC).", "r²SCAN single point, 2 runs (9 atoms): 29 s (240 k-points, light settings) and 66 s (48 k-points, spin-polarised) on 4 vCPUs (Intel Xeon).", "r²SCAN single point, 31 runs (spin-polarised): from 15 s (9 atoms, 240 k-points, light settings) to 1.9 min (18 atoms, 144 k-points, light settings) on 16 vCPUs, summing to 28 min.", "r²SCAN relaxation, 3 runs (spin-polarised): from 76 s (18 atoms, 120 k-points, 6 steps) to 2.4 min (9 atoms, 200 k-points, 12 steps) on 16 vCPUs (Intel Xeon), summing to 6.0 min.", "r²SCAN single point (9 atoms, 240 k-points, spin-polarised, light settings): 3.9 min on 16 vCPUs (Intel Xeon).", "r²SCAN single point with band energies (18 atoms, 270 k-points, bands at 187 k-points, spin-polarised): 2.7 min on 16 vCPUs (Intel Xeon).", "r²SCAN single point with density of states (18 atoms, 48 k-points, 384-point k-mesh for the density of states, spin-polarised): 49 s on 16 vCPUs (Intel Xeon).", "r²SCAN+SOC single point with density of states (18 atoms, 48 k-points, 384-point k-mesh for the density of states): 6.2 min on 16 vCPUs (Intel Xeon).", "Together these used 13 vCPU-hours."]}}